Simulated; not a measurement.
{"formula": "Sr2BiIn3O8", "space_group": "R3m", "property": "second-order optical susceptibility", "method": {"name": "r²SCAN perturbation theory to third order, for the electrons at low frequency with the ions held", "program": "The DFT code, with our own scripts for the figures over directions", "known_error": "In our tests on 17 crystals with gaps over 1.5 eV in r²SCAN, a main entry was typically 15% from the one measured with infrared light and at worst 3 times it, in NaNO₂, and small entries were far rougher."}, "notes": ["The response has local fields but no excitons, and keeps r²SCAN's own gap, which is about 2.8 eV on its k-mesh, though a mesh can miss the band edges.", "d is half of χ⁽²⁾, in Voigt's notation with x along a and z along c. Symmetry, and Kleinman's at low frequency, gives the entries that aren't listed, and all change sign in the inverted crystal.", "A powder's d is Kurtz and Perry's root mean square over orientations, which ignores phase matching. The largest d is a size, without its sign.", "Miller's ratio is the powder's d over the cube of the mean linear susceptibility.", "Where a cation has a lone pair, as Pb, Bi and Sn can, r²SCAN can greatly overstate the polar distortion, as it did in PbTiO₃ and Sn₂P₂S₆.", "The tests that give the known error had no compound of Bi.", "The values leave out spin–orbit coupling.", "The remaining notes are on the crystal's structure and ground state.", "With spin–orbit coupling a gap in r²SCAN is usually too narrow, so it needn't be nearer the real one than the gap without."], "structure": {"cell": {"a": 6.616, "c": 17.718}, "sites": [["Sr", "3a", 0, 0, 0], ["Sr", "3a", 0, 0, 0.3737], ["Bi", "3a", 0, 0, 0.6177], ["In", "9b", 0.1705, 0.8295, 0.8306], ["O", "3a", 0, 0, 0.232], ["O", "3a", 0, 0, 0.7783], ["O", "9b", 0.1505, 0.8495, 0.0975], ["O", "9b", 0.1705, 0.8295, 0.569]], "relaxed_in": "r²SCAN", "starting_structure": "a calculated one from the Alexandria database"}, "values": {"powder_d_pm_per_V": 5.25, "largest_d_with_pump_and_harmonic_polarised_alike_pm_per_V": 10.5, "light_polarised_for_that_d": "along c", "d_pm_per_V": {"d33": 10.5, "d31": 1.66, "d22": 1.05}, "refractive_indices_for_light_polarised": {"across c": 2.05, "along c": 2.004}, "miller_ratio_pm_per_V": 0.17}, "ground_state": {"method": "r²SCAN", "program": "dft", "energy_above_hull_meV_per_atom": 97, "magnetic_order": "none"}, "notes_on_the_results": {"notes": ["The remaining notes are on the crystal's structure and ground state.", "Without spin–orbit coupling, a wide gap in r²SCAN of an oxide of Bi is typically within about 10% of the measured edge of absorption."]}, "run_times": {"this_property": ["r²SCAN DFPT Raman tensors and χ⁽²⁾ with their ground state (14 atoms, 4×4×4 k-mesh, further k-points of its own for the field's response): 56 s on 16 vCPUs (AMD EPYC)."]}}